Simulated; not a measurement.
{"formula": "Ce3O3S2", "space_group": "Pnma", "property": "electric field gradients and quadrupole couplings", "method": {"name": "r²SCAN", "program": "dft", "known_error": "These runs use the DFT code's usual PAW data, as the ground state did."}, "notes": ["The gradients are for atoms at rest. Vzz is the tensor's principal value of largest size. A coupling is the size of eQVzz/h, for the isotope's tabulated quadrupole moment Q (Stone, IAEA, INDC(NDS)-0833, 2021). A site's number counts its element's sites in the structure's order.", "Spin–orbit coupling is left out, which can move the gradients at and beside Ce. In our tests it moved some heavy elements' by next to nothing, and Bi's in Bi₂Se₃ by over half.", "The gradients are those of the magnetic state, whose order, uneven filling of the orbitals or slight distortion can give a site a gradient or an asymmetry that the structure's symmetry forbids. Where it makes a site's atoms differ, the largest is given. An NQR line leaves out the hyperfine field of that order, which would split it.", "The remaining notes are on the crystal's structure and ground state.", "r²SCAN leaves the 4f electron of trivalent Ce at the Fermi level, which can make an insulator a metal. A partly filled 4f shell has several states in r²SCAN, and a calculation can end in one that is up to 0.1 eV per atom above the lowest.", "Without a U, r²SCAN can turn an insulating oxide or halide with moments into a metal.", "r²SCAN can give a metal moments that are too large, or that the real one lacks, and can choose the wrong order."], "caution": "Some of these results are doubtful; see the notes after them.", "values": {"sites": {"Ce1": {"Vzz_1e21_V_per_m2": null}, "Ce2": {"Vzz_1e21_V_per_m2": null}, "Ce3": {"Vzz_1e21_V_per_m2": null}, "O1": {"Vzz_1e21_V_per_m2": -0.68, "asymmetry": 0.55, "Vzz_axis": "towards a neighbouring Ce", "isotope": "17O", "quadrupole_coupling_size_MHz": 0.424, "highest_NQR_line_MHz": 0.121}, "O2": {"Vzz_1e21_V_per_m2": 0.74, "asymmetry": 0.58, "Vzz_axis": "along b", "isotope": "17O", "quadrupole_coupling_size_MHz": 0.461, "highest_NQR_line_MHz": 0.131}, "O3": {"Vzz_1e21_V_per_m2": 1.3, "asymmetry": 0.27, "Vzz_axis": "at 80° to its shortest bond (to Ce)", "isotope": "17O", "quadrupole_coupling_size_MHz": 0.804, "highest_NQR_line_MHz": 0.238}, "S1": {"Vzz_1e21_V_per_m2": 1.46, "asymmetry": 0.22, "isotope": "33S", "quadrupole_coupling_size_MHz": 2.45, "highest_NQR_line_MHz": 1.23}, "S2": {"Vzz_1e21_V_per_m2": -0.86, "asymmetry": 0.34, "isotope": "33S", "quadrupole_coupling_size_MHz": 1.45, "highest_NQR_line_MHz": 0.739}}}, "structure": {"cell": {"a": 6.868, "b": 3.985, "c": 21.579}, "sites": [["Ce", "4c", 0.2097, 0.25, 0.1876], ["Ce", "4c", 0.2119, 0.25, 0.867], ["Ce", "4c", 0.2789, 0.25, 0.5263], ["O", "4c", 0.1269, 0.25, 0.9747], ["O", "4c", 0.3583, 0.25, 0.6272], ["O", "4c", 0.385, 0.25, 0.3387], ["S", "4c", 0.495, 0.25, 0.078], ["S", "4c", 0.4927, 0.25, 0.7701]], "relaxed_in": "r²SCAN", "starting_structure": "a calculated one from the Materials Project"}, "ground_state": {"method": "r²SCAN", "program": "dft", "energy_above_hull_meV_per_atom": 0, "magnetic_order": "ferromagnetic", "kind_of_order_is_decided_in_this_method": false}, "notes_on_the_results": {"notes": ["In 10²¹ V/m², Vzz comes out as +14.0 (asymmetry 0.08) at Ce1, +6.98 (asymmetry 0.94) at Ce2 and +5.89 (asymmetry 0.61) at Ce3. That isn't given as a value, since the f shell may be partly filled, and this calculation can't be relied on for which of its orbitals are filled.", "By Löwdin's projections in the DFT code, O1's p orbital along the axis of Vzz holds 1.64 electrons, and the two across it 1.62 each on average; O2's p orbital along the axis of Vzz holds 1.62 electrons, and the two across it 1.62 each on average; O3's p orbital along the axis of Vzz holds 1.63 electrons, and the two across it 1.59 each on average. These counts move charge from anions to cations, so they compare only between sites with like neighbours, and to about 0.03 electron. In our tests an imbalance of under 0.2 electron followed the gradient poorly.", "At S1 and S2, a coarser mesh of k-points may change the gradient by up to a quarter, or by 0.04 × 10²¹ V/m² where it is small.", "Where the asymmetry is near 1, Vzz's sign and axis say little."]}, "run_times": {"this_property": ["r²SCAN single point with electric field gradients (32 atoms, 176 k-points, spin-polarised): 6.8 min on 16 vCPUs (Intel Xeon).", "r²SCAN single point with electric field gradients on a coarser k-mesh as a check (32 atoms, 90 k-points, spin-polarised): 16 min on 4 vCPUs (Intel Xeon).", "r²SCAN single point, with its SCF unconverged (32 atoms, 168 k-points, spin-polarised): 13 min on 16 vCPUs (AMD EPYC).", "r²SCAN single point (32 atoms, 168 k-points, spin-polarised): 51 min on 32 vCPUs (Intel Xeon).", "Together these used 33 vCPU-hours."]}}